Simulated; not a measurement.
{"formula": "PaSeBr2", "space_group": "P2_1/m", "property": "electric field gradients and quadrupole couplings", "method": {"name": "r²SCAN+rVV10", "program": "dft", "known_error": "In our tests on 74 crystals, none a known magnet or with a U, 83 quadrupole couplings lay typically 10% from the measured ones, but small ones can be far off, and in four salts with nearly degenerate d orbitals Fe's Mössbauer splittings were mostly 1.6 to 3 times too large."}, "notes": ["The gradients are for atoms at rest. Vzz is the tensor's principal value of largest size. A coupling is the size of eQVzz/h, for the isotope's tabulated quadrupole moment Q (Stone, IAEA, INDC(NDS)-0833, 2021). A site's number counts its element's sites in the structure's order.", "Spin–orbit coupling is left out, which can move the gradients at and beside Pa. In our tests it moved some heavy elements' by next to nothing, and Bi's in Bi₂Se₃ by over half.", "The gradients are those of the magnetic state, whose order, uneven filling of the orbitals or slight distortion can give a site a gradient or an asymmetry that the structure's symmetry forbids. Where it makes a site's atoms differ, the largest is given. An NQR line leaves out the hyperfine field of that order, which would split it.", "The remaining notes are on the crystal's structure and ground state.", "Few compounds of Pa have been made, so a missing competing phase is likelier than usual.", "A partly filled 5f shell has several states in r²SCAN, and a calculation can end in one that is up to 0.1 eV per atom above the lowest, with another gap and another ranking of the magnetic orders.", "r²SCAN puts the filled 5f levels of protactinium too high and the empty ones too low, so the real gap may be much wider than r²SCAN's, as it was by 1.5 to 2 eV in our tests of three dioxides.", "With spin–orbit coupling a gap in r²SCAN+rVV10 is usually too narrow, so it needn't be nearer the real one than the gap without.", "r²SCAN+rVV10 can choose the wrong magnetic order, or give one to a crystal that really has none."], "caution": "Some of these results are doubtful; see the notes after them.", "structure": {"cell": {"a": 6.609, "b": 4.272, "c": 9.726, "beta": 90.54}, "sites": [["Pa", "2e", 0.1012, 0.25, 0.1796], ["Se", "2e", 0.7606, 0.25, 0.9902], ["Br", "2e", 0.0842, 0.25, 0.6633], ["Br", "2e", 0.4361, 0.25, 0.338]], "relaxed_in": "r²SCAN+rVV10", "starting_structure": "a calculated one from the Alexandria database"}, "values": {"sites": {"Pa": {"Vzz_1e21_V_per_m2": null}, "Se": {"Vzz_1e21_V_per_m2": 1.31, "asymmetry": 0.46}, "Br1": {"Vzz_1e21_V_per_m2": -10.6, "asymmetry": 0.4, "Vzz_axis": "at 88° to its shortest bond (to Pa)", "isotope": "79Br", "quadrupole_coupling_size_MHz": 79.0, "highest_NQR_line_MHz": 40.6}, "Br2": {"Vzz_1e21_V_per_m2": 4.11, "asymmetry": 0.29, "Vzz_axis": "towards a neighbouring Pa", "isotope": "79Br", "quadrupole_coupling_size_MHz": 30.7, "highest_NQR_line_MHz": 15.5}}}, "ground_state": {"method": "r²SCAN+rVV10", "program": "dft", "energy_above_hull_meV_per_atom": 75, "magnetic_order": "antiferromagnetic"}, "notes_on_the_results": {"notes": ["In 10²¹ V/m², Vzz comes out as +20.4 (asymmetry 0.81) at Pa. That isn't given as a value, since the f shell may be partly filled, and this calculation can't be relied on for which of its orbitals are filled.", "By Löwdin's projections, Br1's p orbital along the axis of Vzz holds 1.81 electrons, and the two across it 1.70 each on average; Br2's p orbital along the axis of Vzz holds 1.69 electrons, and the two across it 1.78 each on average. These counts move charge from anions to cations, so they compare only between sites with like neighbours, and to about 0.03 electron. In our tests an imbalance of under 0.2 electron followed the gradient poorly.", "Where the asymmetry is near 1, Vzz's sign and axis say little.", "The remaining notes are on the crystal's structure and ground state.", "The crystal's relaxation moved far from the starting structure.", "The ground state's moments on protactinium are the spins alone, without the orbital moments that spin–orbit coupling brings. The real moments on protactinium, and their order, may be quite different, or they may vanish."]}, "run_times": {"this_property": ["r²SCAN+rVV10 single point with electric field gradients (16 atoms, 72 k-points, spin-polarised): 2.1 min on 16 vCPUs (Intel Xeon).", "r²SCAN+rVV10 single point (16 atoms, 72 k-points, spin-polarised): 2.1 min on 16 vCPUs (Intel Xeon).", "Together these used 66 vCPU-minutes."]}}